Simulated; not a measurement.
{"formula": "SrHfO3", "space_group": "I4/mcm", "property": "point defect", "of": {"defect": "interstitial Sr"}, "method": {"name": "HSE06 supercell at one k-point, with the atoms held where r²SCAN left them after a search in PBEsol, and corrected for its size", "program": "VASP 6.6.1, with our DFT code for the band gap and the permittivities, and pydefect 0.10.1 for the correction", "known_error": "This sort of defect wasn't checked systematically, but donors' levels deeper than 0.1 eV were 0.3 eV from measured ones on average, and anion vacancies' 0.5 eV."}, "notes": ["Charges from +2 to 0 were calculated, in a supercell of 60 atoms whose images lie 10.0 Å apart. There, at one mean-value k-point, away from Γ, VASP relaxed seven defect structures with PBEsol, and then, with r²SCAN, the best at each charge that the defect held. A relaxation stops, often at its first step in the second functional, once it is predicted to gain under 4 meV more in the first or 8 meV in the second, and that gain is counted. One that runs out of steps may have up to 50 meV left. The size correction (after Kumagai and Oba) uses a static permittivity of 26 to 38 by axis.", "Only its likeliest places were calculated, so a lower one may have been missed. Only the nearest neighbours are listed, so longer bonds may be left out.", "The remaining notes are on the crystal's structure and ground state.", "A real form can lie above another if it is made at high pressure or temperature. DFT can also misrank two forms, as r²SCAN puts rutile above anatase, and hcp Co above bcc.", "The gap in r²SCAN is typically 20 to 30% too narrow, by our tests.", "With spin–orbit coupling a gap in r²SCAN is usually too narrow, so it needn't be nearer the real one than the gap without."], "caution": "Some of these results are doubtful; see the notes after them.", "structure": {"cell": {"a": 5.742, "c": 8.295}, "sites": [["Sr", "4b", 0, 0.5, 0.25], ["Hf", "4c", 0, 0, 0], ["O", "4a", 0, 0, 0.25], ["O", "8h", 0.1958, 0.6958, 0]], "relaxed_in": "r²SCAN", "starting_structure": "a calculated one from the Materials Project"}, "values": {"host_band_gap_eV": 5.72, "stable_charges": null, "transition_levels": [{"charges": "+2/0", "above_valence_band_eV": null, "below_conduction_band_eV": null}]}, "ground_state": {"method": "r²SCAN", "program": "our DFT code", "energy_above_hull_meV_per_atom": 7, "magnetic_order": "none"}, "notes_on_the_results": {"notes": ["The perfect crystal gains by a distortion that a defect or a carrier set off in another calculation, so it is probably unstable at 0 K, and these numbers are for the undistorted form.", "VASP then ran HSE06 on two of the defect's structures and on the perfect cell, with the atoms held. Those are the states that were stable in r²SCAN or might become so, and the hybrid hasn't tested any other charge. The valence-band top is the perfect cell's highest level, moved by r²SCAN's step from its k-point to the true top, and the gap of 5.7 eV is HSE06's by our DFT code. These values leave out spin–orbit coupling, which narrows the ground state's gap by 0.12 eV.", "As the Fermi level rises through the gap, the defect's charge seems to go from +2 to 0. (+2/0) isn't settled: at a charge of +1, the search for a trapped electron found only one that has at most a quarter of its orbital on any one atom, and whose depth this method can't give. Such a carrier can still be a small polaron that one atom shares with its neighbours. By r²SCAN or r²SCAN+rVV10, with the self-interaction taken out, most that we examined had over two thirds of their orbital on seven atoms. Whatever that state's energy, the charges +2 and 0 cross 5.36 eV above the valence-band top and 0.37 eV below the conduction-band bottom. The charge of 0 may not be stable at all, since the state at a charge of +1 may lie lower. No negative state was found to be stable in the gap.", "Counting from the valence-band top, the study from r²SCAN's energies, in the same gap, has (+2/0) unsettled at 5.27 eV. Not all of that study's levels are settled.", "At a charge of +2, it has 5 O at 2.26 to 2.74 Å and 1 Sr at 2.55 Å, and one Sr atom has moved 1.3 Å away from it. At a charge of 0, it has 6 O at 2.32 to 2.73 Å and 1 Sr at 2.58 Å, and one Sr atom has moved 1.2 Å away from it.", "No run was made at a negative charge, since the search stops where PBEsol shows no level of the defect's own for more electrons, so such a state isn't ruled out.", "HSE06 often makes so wide a gap too narrow, by a few tenths of an eV or, in the widest, by over 2 eV, so levels may lie further from one edge or both than is given, and one just inside the true gap may be missed.", "The remaining notes are on the crystal's structure and ground state.", "The crystal lies 7 meV per atom above another structure of this formula, one from the Materials Project in space group Pnma."]}, "run_times": {"this_property": ["Our DFT code, HSE06 single point with band energies (10 atoms, 75 k-points, bands at 2 k-points): 29 s on 16 vCPUs (AMD EPYC).", "Our DFT code, r²SCAN single point with band energies (10 atoms, 5×5×5 k-mesh, bands at 4 k-points): 9 s on 4 vCPUs (AMD EPYC).", "Our DFT code, r²SCAN DFPT Γ-point phonons, permittivity and Born charges with their ground state (10 atoms, 75 k-points, further k-points of its own for the field's response): 50 s on 4 vCPUs (Intel Xeon 6975P-C).", "pydefect, finite-size charge corrections, 14 runs: 1 to 4 s each on 4 vCPUs (AMD EPYC), summing to 36 s.", "Its runs, timed or not, include those on the perfect crystal, and the semilocal search for the defect's structures."]}}